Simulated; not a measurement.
{"formula": "HfTaNb14", "space_group": "Cmmm", "property": "plasma frequency and Fermi velocity", "method": {"name": "r²SCAN", "program": "The DFT code and BoltzTraP2 26.3.1", "known_error": "In our tests on 28 metals, its plasma frequencies missed the measured ones by 13% in the median and were mostly too high, most of all in the magnets Fe and FeSn, at 1.7 and 2.6 times the measured."}, "notes": ["The sums over the Fermi surface are at 300 K, without spin–orbit coupling. The plasma frequency is Drude's, unscreened. All electrons are taken to have one mean free path λ, which isn't calculated. Correlations that make electrons heavier are left out."], "caution": "Some of these results are doubtful; see the notes after them.", "structure": {"cell": {"a": 6.638, "b": 9.464, "c": 9.291}, "sites": [["Hf", "2a", 0, 0, 0], ["Ta", "2b", 0.5, 0, 0], ["Nb", "2c", 0.5, 0, 0.5], ["Nb", "2d", 0, 0, 0.5], ["Nb", "4e", 0.25, 0.25, 0], ["Nb", "4f", 0.25, 0.25, 0.5], ["Nb", "8n", 0, 0.249, 0.2469], ["Nb", "8o", 0.2536, 0, 0.2584]], "relaxed_in": "r²SCAN", "starting_structure": "a calculated one from the Alexandria database"}, "values": {"plasma_frequency_eV": 6.43, "rms_fermi_velocity_1e5_m_per_s": 4.57, "resistivity_times_mean_free_path_1e-16_ohm_m2": 5.98, "lowest_plasma_frequency_eV": 5.74, "highest_plasma_frequency_eV": 7.35, "resistivity_times_mean_free_path_along_best_axis_1e-16_ohm_m2": 4.53, "resistivity_times_mean_free_path_along_worst_axis_1e-16_ohm_m2": 7.92}, "ground_state": {"method": "r²SCAN", "program": "dft", "energy_above_hull_meV_per_atom": 19, "magnetic_order": "none"}, "notes_on_the_results": {"notes": ["The plasma frequency is 7.35 eV along a, 6.10 along b and 5.74 along c, with a root mean square of 6.43. On their own k-mesh, these sums have 1.38 states per eV and atom at the Fermi level.", "The resistivity times λ is 4.53 × 10⁻¹⁶ Ω m² along a, 6.49 along b and 7.92 along c, with a harmonic mean of 5.98.", "A check of the slopes at some points suggests that the interpolation makes the plasma frequency about 6% too low."]}, "run_times": {"this_property": ["r²SCAN single point with band energies, 37 runs (16 atoms, 144 k-points): from 15 s (bands at 55 k-points) to 80 s (bands at 320 k-points) on 16 vCPUs (AMD EPYC), summing to 35 min.", "BoltzTraP2, band interpolation and Boltzmann transport, 5 runs (16 atoms, 18 bands): from 5 s (55 irreducible k-points) to 41 s (2,316 irreducible k-points) on 4 vCPUs (AMD EPYC), summing to 72 s.", "BoltzTraP2, band interpolation and Boltzmann transport, 2 runs (16 atoms, 18 bands): 3.5 min (6,616 irreducible k-points) and 18 min (13,510 irreducible k-points) on 32 vCPUs (AMD EPYC).", "Together these used 21 vCPU-hours."]}}